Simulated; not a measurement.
{"formula": "CH3Cl", "space_group": "Cmc2_1", "property": "Bader charges", "method": {"name": "r²SCAN+rVV10, with Bader's analysis of the density", "program": "our DFT code", "known_error": "In our tests on over 100 crystals, our DFT code's and VASP's mean charges of an element differed by 0.01 e in the median, and by about 0.3 e at most, in perchlorates, where our DFT code's match a calculation with all the electrons."}, "notes": ["A Bader charge is not an oxidation state: in a salt it's usually smaller, and in an alloy it also counts how the atoms share the space.", "Our own script averages the atoms' charges, and gives any maximum of the density on a bond between two like atoms of a non-metal or metalloid to those atoms.", "The remaining notes are on the crystal's structure and ground state.", "In a crystal of molecules, the gap in r²SCAN+rVV10 was typically 35 to 45% narrower than by G₀W₀ in our tests."], "structure": {"cell": {"a": 6.201, "b": 4.93, "c": 7.328}, "sites": [["C", "4a", 0, 0.1194, 0], ["H", "4a", 0, 0.0782, 0.4346], ["H", "8b", 0.1448, 0.1479, 0.0813], ["Cl", "4a", 0, 0.373, 0.8238]], "relaxed_in": "r²SCAN+rVV10", "starting_structure": "a calculated one from the Materials Project"}, "values": {"mean_charges_e": {"C": 0.06, "H": 0.09, "Cl": -0.32}, "mean_basin_volumes_Å3": {"C": 9.7, "H": 5.9, "Cl": 28.5}}, "ground_state": {"method": "r²SCAN+rVV10", "program": "our DFT code", "energy_above_hull_meV_per_atom": 65, "magnetic_order": "none"}, "run_times": {"this_property": ["Our DFT code, r²SCAN+rVV10 single point with Bader charges (10 atoms, 400 k-points): 22 s on 4 vCPUs (Intel Xeon)."]}}